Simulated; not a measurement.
{"formula": "PrErCu2O2S2", "space_group": "P4mm", "property": "relaxed structure and formation energy", "method": {"name": "r²SCAN", "program": "our DFT code", "known_error": "On compounds of trivalent lanthanides with 4f in the core in our tests, it missed measured volumes by 1.5% and five formation enthalpies by 0.1 eV per atom on average. Its competing phases and elements may have used any of our builds. Put on one zero, their energies agreed within 0.13 meV per atom in nine of ten, but about one magnetic run in fifty ended in another state."}, "notes": ["A learned potential took the relaxation's first steps, and DFT finished it. No distortion of lower symmetry was looked for, except any that an order of spins or orbitals brings, so the crystal may be unstable against one.", "The hull is built from a list of measured and predicted phases of these elements, in the same method. Most of those were relaxed by a learned potential and then loosely by DFT, which in a few left the potential's cell as it was.", "A label such as S1 counts that element's sites, in the structure's order.", "Our list of phases has no other structure of this formula, so none was compared.", "Pr and Er are calculated as trivalent, with their 4f electrons held in the core, so those moments and levels are left out. Their PAW files are pslibrary's, regenerated with an added f projector that was set by agreement with VASP.", "Holding 4f in the core leaves false steps in formation energy from one lanthanide to the next. In our tests against measurement, and relative to La₂O₃, the sesquioxides in plain r²SCAN are bound too weakly by 0.4 eV for each Pr, 0.25 for Nd and 0.1 for Sm, and too strongly by up to 0.1 for Tb to Er and 0.2 for Tm. Gd's and Lu's, with 4f in the valence, are 0.15 and 0.2 too weak on that scale. The steps are smaller in alloys. The energy above the hull mostly cancels these steps. A frozen 4f shell overstates the lanthanides' contraction. In our r²SCAN tests against measured cells, insulators' volumes were typically 2% too large with Pr or Nd and 1 to 2% too small with Dy to Tm, against 0.5% too large with Y, La or Lu. Pr's filled 4f level can really lie above the anions' bands, and narrow the gap greatly. Pr₂O₃'s measured optical gap is 3.9 eV (quoted by Boust et al., arXiv:2110.00400), while in our test HSE06 gave 5.3 with Pr's 4f shell frozen.", "r²SCAN puts Cu's and Ag's filled d levels too high, so such a compound's gap is typically 0.6 to 1.1 eV too narrow, and can close."], "values": {"formation_energy_eV_per_atom": -2.21, "energy_above_hull_meV_per_atom": 33, "band_gap_eV": 1.86, "gap_is_direct": true, "least_direct_gap_eV": 1.86, "density_g_per_cm3": 7.03, "volume_Å3_per_atom": 15.69, "magnetic_order_without_4f_moments": "none", "dimensions_of_bonding": 3, "is_polar": true, "nearest_neighbours_Å": {"Er–O": 2.2, "Pr–O": 2.34, "Cu–S": 2.36}, "neighbours": {"Pr": "4 O at 2.34 Å and 4 S at 3.15 Å", "Er": "4 O at 2.20 Å and 4 S at 3.18 Å", "Cu": "4 S (2 at 2.36 and 2 at 2.43 Å) and 4 Cu at 2.73 Å [CuS₄ tetrahedron]", "O": "2 Er at 2.20 Å and 2 Pr at 2.34 Å", "S1": "4 Cu at 2.36 Å and 4 Er at 3.18 Å", "S2": "4 Cu at 2.43 Å and 4 Pr at 3.15 Å"}, "shortest_distances_of_other_pairs_Å": {"Er–Cu": 3.56, "Pr–Cu": 3.6, "Pr–Er": 3.62, "Pr–Pr": 3.87, "Er–Er": 3.87}, "lowest_mixture_of_other_formulas": [{"formula": "Cu3S2", "space_group": "P-42_1m", "share_of_atoms": 0.312, "formation_energy_eV_per_atom": -0.267, "structure_is_by_analogy": true}, {"formula": "Er2O2S", "space_group": "P-3m1", "share_of_atoms": 0.312, "formation_energy_eV_per_atom": -3.585, "structure_is_from": "the Materials Project"}, {"formula": "Pr2O2S", "space_group": "P-3m1", "share_of_atoms": 0.312, "formation_energy_eV_per_atom": -3.328, "structure_is_from": "the Materials Project"}, {"formula": "Cu", "share_of_atoms": 0.062}], "energy_above_that_mixture_meV_per_atom": 33}, "structure": {"cell": {"a": 3.865, "c": 8.4}, "sites": [["Pr", "1a", 0, 0, 0], ["Er", "1b", 0.5, 0.5, 0.2822], ["Cu", "2c", 0.5, 0, 0.638], ["O", "2c", 0.5, 0, 0.1579], ["S", "1a", 0, 0, 0.4761], ["S", "1b", 0.5, 0.5, 0.8138]], "relaxed_in": "r²SCAN", "before_relaxation": {"source": "a calculated one from the Open Quantum Materials Database", "space_group": "P4mm", "cell": {"a": 3.868, "c": 8.39}, "sites": [["Pr", "1a", 0, 0, 0], ["Er", "1b", 0.5, 0.5, 0.2831], ["Cu", "2c", 0.5, 0, 0.642], ["O", "2c", 0.5, 0, 0.1571], ["S", "1a", 0, 0, 0.4775], ["S", "1b", 0.5, 0.5, 0.8165]]}}, "notes_on_the_results": {"notes": ["Through its 4 O and 4 S, Pr shares faces with 4 Pr, edges with 4 Er and 4 Cu, and corners with 4 Pr and 8 Cu. Through its 4 O and 4 S, Er shares faces with 4 Er, edges with 4 Pr and 4 Cu, and corners with 4 Er and 8 Cu. Through its 4 S, Cu shares edges with 2 Pr, 2 Er and 4 Cu, and corners with 4 Pr, 4 Er and 4 Cu (Cu–S–Cu 105 to 110°).", "The formation energy is relative to double hcp Pr, hcp Er (taken without spin, though weak 5d moments would lower that metal by about 20 meV per atom in r²SCAN with 4f frozen), fcc Cu, O₂ molecules and orthorhombic S₈.", "No moments survive from a start with parallel spins.", "The band gap is direct, at Γ."]}, "run_times": {"relaxation_and_ground_state": ["The learned potential PET-OMat, first guess at the structure, which DFT may not use (8 atoms): 8 s on 4 vCPUs (AMD EPYC).", "Our DFT code, r²SCAN single point, 2 runs (8 atoms): 14 s (72 k-points, spin-polarised) and 18 s (294 k-points) on 4 vCPUs (Intel Xeon).", "Our DFT code, r²SCAN relaxation (8 atoms, 72 k-points, 6 steps): 14 s on 4 vCPUs (Intel Xeon).", "Our DFT code, r²SCAN single point with band energies, 2 runs (8 atoms, 72 k-points): 8 s (bands at 3 k-points) and 22 s (bands at 69 k-points) on 4 vCPUs (Intel Xeon).", "Together these used 5.6 vCPU-minutes."]}}